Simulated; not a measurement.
{"formula": "MnPt", "space_group": "P4/mmm", "property": "relaxed structure and ground state", "method": {"name": "r²SCAN", "program": "dft", "spin_orbit_shift_from": {"band gap": "r²SCAN+SOC", "formation energy": "r²SCAN+SOC"}, "in_general": "The crystal is relaxed with density functional theory in a plane-wave PAW code, using r²SCAN, a meta-GGA functional, with spin. DFT starts from a learned potential's guess (PET-MAD or PET-OMat) where that lies near the starting structure, and from the starting structure too where the guess goes far. A few collinear magnetic orders are tried wherever a moment survives, and the relaxation keeps the starting symmetry unless such an order lowers it. All this is at 0 K, for perfectly ordered crystals, without zero-point energy, spin–orbit coupling, a Hubbard U or long-range dispersion forces.", "caveats": ["In our tests r²SCAN made most magnetic metals' net moments too large, a few by over half. A weak moment can be several times too large, and even a large one may not be real."]}, "notes": ["In our tests r²SCAN made most magnetic metals' net moments too large, a few by over half. A weak moment can be several times too large, and even a large one may not be real."], "values": {"volume_Å3_per_atom": 14.69, "density_g_per_cm3": 14.13, "formation_energy_eV_per_atom": -0.76, "cohesive_energy_eV_per_atom": 5.21, "band_gap_eV": 0.0, "formation_energy_with_spin_orbit_eV_per_atom": -0.739, "band_gap_with_spin_orbit_eV": 0.0, "magnetic_order": "antiferromagnetic", "net_spin_moment_μB_per_formula_unit": 0.0, "largest_atomic_spin_moment_μB": 4.04}, "structure": {"cell": {"a": 2.834, "c": 3.659}, "sites": [["Mn", "1a", 0, 0, 0], ["Pt", "1d", 0.5, 0.5, 0.5]], "relaxed_in": "r²SCAN", "starting_structure": "a measured one from the Crystallography Open Database", "before_relaxation": {"space_group": "P4/mmm", "cell": {"a": 2.83, "c": 3.66}, "sites": [["Mn", "1a", 0, 0, 0], ["Pt", "1d", 0.5, 0.5, 0.5]]}}, "measured": ["Measured at an unlisted temperature: a = 2.830 Å and c = 3.660 Å (Philosophical Magazine, Serie 8 10, 291, 1964; COD 1523307). The relaxed volume is 0.3% larger."], "notes_on_the_results": {"notes": ["Relaxed MnPt: space group P4/mmm, 2 atoms in the primitive cell, 14.69 Å³ per atom, 14.13 g/cm³", "Neighbours: Mn has 8 Pt at 2.71 Å and 4 Mn at 2.83 Å [cuboctahedron]. Pt has 8 Mn at 2.71 Å and 4 Pt at 2.83 Å [cuboctahedron].", "Formation energy: −0.760 eV per atom, from antiferromagnetic δ-Mn (space group Im-3m, lower in r²SCAN than its usual form) and fcc Pt (space group Fm-3m).", "Cohesive energy: 5.21 eV per atom, from free atoms. The elements' own are Mn 3.23, Pt 5.68. The calculated values leave out spin–orbit coupling.", "Magnetism: antiferromagnetic, with no net moment. Spins are opposed in all of the Mn–Mn pairs at 2.83 Å and in none at 3.66 Å. The spins form alternating (110) layers, 2.0 Å apart. The moments within atomic spheres, whose radii are about 0.4 of each atom's shortest bond and so grow with it, are Mn ±4.04 μB.", "This is the lowest state found from 14 collinear starts. On one structure close to the final one, rougher runs with fewer k-points give the states these energies in meV per Mn, by the share of Mn–Mn pairs that are opposed: this order (all at 2.83 Å and none at 3.66 Å), −244; all at 2.83 Å and all at 3.66 Å, −171; none at 2.83 Å and all at 3.66 Å, −53; parallel, 0. With each relaxed and with the full k-points, this state lies 185 meV per Mn below parallel spins. The list leaves out further states, from +21 up.", "Band gap (r²SCAN): none, so it is a metal. Its electrons could fill whole bands, but these overlap the next by at least 1.93 eV. The density of states at the Fermi level, averaged over about 0.1 eV, is 0.09 per eV per atom.", "In r²SCAN it is a metal with spin–orbit coupling and without it. The coupling hardly changes the density of states at the Fermi level.", "Spin moments in μB with the coupling (and without it, on the same k-mesh), started from the ground state's own along c: Mn 4.02 (4.04). Orbital moments aren't counted.", "In r²SCAN the coupling raises the formation energy by 0.021 eV per atom, to −0.739."]}, "run_times": {"this_calculation": ["r²SCAN single point, 18 runs (spin-polarised): from 6 s (2 atoms, 288 k-points) to 34 s (8 atoms, 432 k-points, light settings) on 4 vCPUs (Intel Xeon), summing to 4.7 min.", "r²SCAN relaxation, 3 runs (spin-polarised): from 11 s (4 atoms, 640 k-points, 5 steps) to 32 s (2 atoms, 2,880 k-points, 6 steps) on 4 vCPUs (Intel Xeon), summing to 67 s.", "r²SCAN relaxation, 3 runs (spin-polarised): from 6 s (4 atoms, 640 k-points, 7 steps) to 15 s (4 atoms, 3,528 k-points, 5 steps) on 16 vCPUs (Intel Xeon), summing to 29 s.", "r²SCAN single point (2 atoms, 1,728 k-points, spin-polarised, light settings): 8 s on 4 vCPUs (Intel Xeon).", "r²SCAN single point with band energies (4 atoms, 3,528 k-points, bands at 328 k-points, spin-polarised): 9 s on 16 vCPUs (Intel Xeon).", "r²SCAN single point with density of states (4 atoms, 2,304 k-points, spin-polarised): 29 s on 4 vCPUs (Intel Xeon).", "r²SCAN+SOC single point with density of states (4 atoms, 2,304 k-points): 47 s on 16 vCPUs (Intel Xeon).", "Together these used 48 vCPU-minutes."]}}